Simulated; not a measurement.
{"formula": "Sc2CoAl3", "space_group": "P6_3/mmc", "property": "magnetic ordering temperature, exchange couplings and magnons", "method": {"name": "r²SCAN linear response, with a classical Monte Carlo", "program": "The DFT code and UppASD 6.0.2"}, "notes": ["The spins are turned slightly, with all the electrons free to relax, and the energy is mapped on E = −Σ J e·e over pairs of unit vectors, so a positive J favours parallel spins.", "The model leaves out anisotropy, which can hold a collinear order against a small gain.", "The Curie–Weiss temperature is much rougher than an ordering temperature, and can have the wrong sign where couplings compete.", "A coupling's neighbours are the number of such pairs that an atom of its first site has, on average.", "The remaining notes are on the crystal's structure and ground state.", "r²SCAN can give a metal moments that are too large, or that the real one lacks, and can choose the wrong order."], "caution": "Some of these results are doubtful; see the notes after them.", "values": {"curie_temperature_K": null, "mean_field_temperature_K": null, "curie_weiss_temperature_K": 20, "model_keeps_the_order": false, "magnon_bandwidth_meV": null, "mean_spins_by_hirshfeld_partitioning_μB": {"Co": 0.56}, "chief_couplings": [{"pair": "Co–Co", "distance_Å": 4.12, "neighbours": 2, "J_meV": -0.82}, {"pair": "Co–Co", "distance_Å": 5.27, "neighbours": 6, "J_meV": -0.67}, {"pair": "Co–Co", "distance_Å": 6.69, "neighbours": 12, "J_meV": 0.51}, {"pair": "Co–Co", "distance_Å": 8.24, "neighbours": 2, "J_meV": 0.75}, {"pair": "Co–Co", "distance_Å": 9.78, "neighbours": 12, "J_meV": 0.13}, {"pair": "Co–Co", "distance_Å": 10.54, "neighbours": 6, "J_meV": -0.24}, {"pair": "Co–Co", "distance_Å": 12.36, "neighbours": 2, "J_meV": 0.38}]}, "structure": {"cell": {"a": 5.268, "c": 8.238}, "sites": [["Sc", "4f", "1/3", "2/3", 0.0564], ["Co", "2a", 0, 0, 0], ["Al", "6h", 0.8358, 0.6716, 0.25]], "relaxed_in": "r²SCAN", "starting_structure": "a calculated one from the Open Quantum Materials Database"}, "ground_state": {"method": "r²SCAN", "program": "dft", "energy_above_hull_meV_per_atom": 0, "magnetic_order": "ferrimagnetic"}, "notes_on_the_results": {"notes": ["In this calculation it is a metal. The moment on Sc (0.30 μB) counts as induced, and not as a spin. Induced moments are by Hirshfeld's partitioning. The spins of Co are given the atoms' own moments, by Hirshfeld's partitioning, since the DFT code's figure for the moment that turns with each is much smaller, or of the other sign. The magnons depend on that choice, and are rough.", "All of one atom's couplings add up to: Co +5.23 meV. The model fades them out between 12 and 24 Å, and each sum is of the faded ones, though the chief couplings are given whole. Couplings that aren't listed change these sums markedly.", "Cooled in UppASD, the model ends in a spiral with a period of about 5.7 Å, 1.7 meV per spin below this order. That gain is 39.4% of the cooled state's energy. In that state the Co–Co pairs at 4.12 Å that are parallel in this order have a mean cosine of −1.00, and the Co–Co pairs at 5.27 Å that are parallel in this order have a mean cosine of −0.50.", "In a classical Monte Carlo (UppASD) the cooled state orders at 26 K, against 33 K in mean field. Since that state isn't the collinear order that was calculated, neither of its temperatures is given as a value. Couplings from small turns may not hold so far from the calculated order, so they suggest only that turning some spins would lower it. Moments this small change their size as they turn, which the model leaves out, so the temperatures may be wrong by a factor of two or more.", "The response is on a k-mesh of 600 points, with a smearing of 0.1 eV.", "A metal's distant couplings converge slowly. In our test on 142 metals of up to 16 atoms, by the force theorem, a k-mesh 1.5 times as fine, with the couplings faded out by 36 Å, changed the mean-field temperature by a median 1%. It changed those stiffnesses and magnon speeds that we would give as values by a median 3%, and one in ten by over 14%, and it reversed the order's stability against small turns in 9 of the metals."]}, "run_times": {"this_property": ["r²SCAN single point (12 atoms, 100 k-points, spin-polarised, light settings): 11 s on 4 vCPUs (AMD EPYC).", "r²SCAN single point with exchange couplings (12 atoms, 600 k-points, spin-polarised): 13 min on 8 vCPUs (Intel Xeon).", "UppASD, classical Heisenberg Monte Carlo temperature scan with the model's ground state (2 spins and 562 couplings per cell, supercells of some thousands of spins): 8.0 min on 2 vCPUs (AMD EPYC).", "Together these used 2.1 vCPU-hours."]}}